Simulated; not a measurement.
{"formula": "Fe2Zn", "space_group": "Cmcm", "property": "magnetocrystalline anisotropy and orbital moments", "method": {"name": "r²SCAN with spin–orbit coupling, in the projected form, by second variation, summed by tetrahedra", "program": "dft", "known_error": "On 20 ferromagnetic metals in our tests, given their measured structures and orders, it had the measured easy direction for 16 and the anisotropy constant within a factor of two for 10, but another order can reverse its sign. r²SCAN has no unique form for spins that can tilt. On 60 random magnets with small cells, in the DFT code but with smearing, older PAW data and coarser k-meshes, the spin–orbit part in its multicollinear form, which we trust less, differed from the projected form's by a median of 21%, and had the other sign for 6. In the projected form, second variation came within 10% of self-consistent runs for 56 of the 58 of those that had both."}, "notes": ["The anisotropy field is 2K/M, the magnetic hardness is √(K/μ₀M²), and the bound on the energy product is for a coercivity as large as that field.", "The anisotropy is for 0 K, and includes the dipolar energy. We haven't tested the orbital moments against measurements.", "An element's sites are numbered as they come in the structure.", "The remaining notes are on the crystal's structure and ground state.", "r²SCAN puts the magnetic metals Cr, Fe and Co too low in energy beside many of their compounds, so one that has been made can seem unstable, most of all where that element is among its competing phases.", "r²SCAN can give a metal moments that are too large, or that the real one lacks, and can choose the wrong order."], "structure": {"cell": {"a": 4.016, "b": 9.111, "c": 3.981}, "sites": [["Fe", "4c", 0, 0.0914, 0.25], ["Fe", "4c", 0, 0.7516, 0.25], ["Zn", "4c", 0, 0.4163, 0.25]], "relaxed_in": "r²SCAN", "starting_structure": "a calculated one from the Alexandria database"}, "values": {"anisotropy_constant_MJ_per_m3": 0.42, "anisotropy_energy_meV_per_magnetic_atom": 0.047, "easy_axis": "b", "hard_axis": "a", "direction_is_clear_of_the_k_point_error": true, "anisotropy_field_T": 0.66, "magnetic_hardness_parameter": 0.46, "bound_on_the_energy_product_kJ_per_m3": 482, "spin_magnetisation_T": 1.58, "orbital_moments_μB": {"spins along b": {"Fe1": 0.051, "Fe2": 0.054, "Zn": -0.002}, "spins along c": {"Fe1": 0.05, "Fe2": 0.053, "Zn": -0.002}}}, "ground_state": {"method": "r²SCAN", "program": "dft", "energy_above_hull_meV_per_atom": 42, "magnetic_order": "ferromagnetic"}, "notes_on_the_results": {"notes": ["Spin–orbit coupling is added to the collinear state by second variation. In r²SCAN the spin moments within atomic spheres are Fe1 2.56, Fe2 2.71, Zn −0.08 μB.", "The easiest direction is b. Spins along c cost 0.047 meV per magnetic atom more, and along a, the hardest, 0.077. The barrier between the first two is K = 0.42 MJ/m³, to within about 0.02 from the k-points and how they are summed.", "In meV per magnetic atom, the energy along c less that along b is made of +0.058 from spin–orbit coupling in second variation with smearing, +0.002 from removing the smearing and −0.013 from the dipolar fields between the atoms (without a sample's shape). Half the change in each element's spin–orbit energy is Fe +0.040, Zn +0.017. That splits what two elements cause together equally between them, and would add up to the first part if second order were exact.", "Orbital moments are means over a site's atoms, projected on orthogonalised (Löwdin) atomic orbitals, in second variation, and positive where parallel to the atom's spin.", "The dipolar part is summed over the spin density of the run without spin–orbit coupling. It leaves out each atom's field on itself, taking an atom to be all the points that lie nearest to it.", "In its projected form, r²SCAN sees the spin density only along the direction that is being tested, so a tilt of the spins away from that direction has no exchange field.", "The finest k-mesh has 5,184 points. The directions' energies are summed on it by tetrahedra, which have no smearing but converge more slowly with the k-mesh. The density, the spin and orbital moments and the elements' shares have a Gaussian smearing of 0.1 eV. The PAW data and the cutoff, of 561 eV, are the defaults of the DFT code."]}, "run_times": {"this_property": ["r²SCAN single point (6 atoms, 648 k-points, spin-polarised): 39 s on 4 vCPUs (Intel Xeon).", "NumPy and SciPy, dipolar sum over the spin density: 5 s on 4 vCPUs (Intel Xeon).", "r²SCAN single point with force-theorem magnetic anisotropy, continued from the converged state (6 atoms, 648 k-points, 5,184-point k-mesh for the non-self-consistent bands, spin-polarised): 5.7 min on 4 vCPUs (Intel Xeon).", "Together these used 26 vCPU-minutes."]}}